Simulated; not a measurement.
{"formula": "SrCa7Mn7TiO23", "space_group": "P1", "property": "orbital make-up of the electronic states", "method": {"name": "r²SCAN+U (U = 1.7 eV on Mn and 1.4 eV on Ti), with Löwdin's projections of the states", "program": "our DFT code", "known_error": "In our tests on eleven compounds of Cr to Ni, VASP's U, which acts on other orbitals than our DFT code's, gave the d states 1 to 9 points more of the valence edge, in one made the lowest empty state another band's, and moved the d states' centre up by up to 0.4 eV and the anion's p down by up to 0.6 in the five where those were compared, while another choice of orbitals often changes a share by 10 to 60% of itself."}, "notes": ["Our DFT code projects the states on free atoms' orbitals, made orthogonal by Löwdin's method, and our own script averages over energy, so counts and shares are approximate.", "A shell's centre is the mean energy of the middle 80% of its filled states, over all its element's atoms, and its marks are the means around their 10% and 90% points. Its count includes its share of the bonds, so a formally empty shell has one too.", "What a shell has below the lowest energy that is counted, as in the 2s bands of N, O and F, is left out, so its count can be short.", "Energies are from the Fermi level, and states are counted down to −12 eV. A shell may have gaps between its marks, so its centre is a mean and needn't be a level. Weight in a distant band can pull a mark far out, and the centre too.", "The U lowers the filled states of the shell that it acts on and raises the empty ones, so these figures depend on its size.", "Densities of states are of both spins, and are converged to about 5%, except beside narrow peaks and in dips. Those at the Fermi level are averaged over about 0.1 eV, so beside a steep edge they take in its tail.", "The rest of the states lies in shells that aren't named, such as most elements' outer s, or in no orbital, as between the atoms. Most metals' empty p shells aren't projected on, so their neighbours' counts and shares take in part of that weight.", "The empty d shells of Sr and Ca are projected on for the shares, and not for the counts.", "The d shells of Sr and Ca are wide enough to take in part of the neighbours' states, so their weight at the Fermi level can be too high.", "The remaining notes are on the crystal's structure and ground state.", "r²SCAN+U can choose the wrong magnetic order, or give one to a crystal that really has none."], "caution": "The crystal's structure or ground state is in some doubt; see the notes after the results.", "structure": {"cell": {"a": 7.507, "b": 7.543, "c": 7.571, "alpha": 89.95, "beta": 89.96, "gamma": 89.52}, "sites": [["Sr", "1a", 0, 0, 0], ["Ca", "1a", 0.0164, 0.5156, 0.4902], ["Ca", "1a", 0.0229, 0.027, 0.4962], ["Ca", "1a", 0.4955, 0.4844, 0.0005], ["Ca", "1a", 0.5163, 0.0015, 0.0007], ["Ca", "1a", 0.5253, 0.0346, 0.4964], ["Ca", "1a", 0.5498, 0.5076, 0.4955], ["Ca", "1a", 0.9876, 0.4733, 0.9983], ["Mn", "1a", 0.2613, 0.2579, 0.7512], ["Mn", "1a", 0.2612, 0.2594, 0.2476], ["Mn", "1a", 0.2641, 0.7529, 0.2518], ["Mn", "1a", 0.7594, 0.7565, 0.2469], ["Mn", "1a", 0.7595, 0.2567, 0.249], ["Mn", "1a", 0.7598, 0.2568, 0.7469], ["Mn", "1a", 0.7619, 0.7561, 0.7498], ["Ti", "1a", 0.2704, 0.7459, 0.7246], ["O", "1a", 0.0101, 0.2299, 0.2238], ["O", "1a", 0.0107, 0.2283, 0.775], ["O", "1a", 0.0119, 0.7876, 0.7147], ["O", "1a", 0.0116, 0.7894, 0.2885], ["O", "1a", 0.2247, 0.2834, 0.4996], ["O", "1a", 0.2246, 0.5091, 0.1981], ["O", "1a", 0.2281, 0.508, 0.8005], ["O", "1a", 0.2916, 0.0042, 0.7286], ["O", "1a", 0.2939, 0.0046, 0.2748], ["O", "1a", 0.2974, 0.2226, 0.9991], ["O", "1a", 0.3039, 0.6961, 0.5025], ["O", "1a", 0.5092, 0.293, 0.2799], ["O", "1a", 0.5092, 0.2937, 0.7158], ["O", "1a", 0.5093, 0.7276, 0.191], ["O", "1a", 0.5111, 0.7273, 0.8018], ["O", "1a", 0.7098, 0.7807, 0.4982], ["O", "1a", 0.7256, 0.0065, 0.7765], ["O", "1a", 0.7266, 0.0072, 0.2209], ["O", "1a", 0.7333, 0.2848, 0.998], ["O", "1a", 0.7828, 0.2237, 0.498], ["O", "1a", 0.7915, 0.507, 0.2798], ["O", "1a", 0.7947, 0.5072, 0.713], ["O", "1a", 0.8115, 0.7278, 0.9983]], "relaxed_in": "r²SCAN+U (U = 1.7 eV on Mn and 1.4 eV on Ti)", "starting_structure": "a calculated one from the Materials Project"}, "values": {"filled_shells": {"Mn 3d": {"electrons_per_atom": 4.8, "centre_eV": -4.73, "lower_mark_eV": -6.4, "upper_mark_eV": -1.8}, "Ti 3d": {"electrons_per_atom": 2.0, "centre_eV": -4.54, "lower_mark_eV": -5.9, "upper_mark_eV": -2.5}, "O 2p": {"electrons_per_atom": 5.1, "centre_eV": -3.43, "lower_mark_eV": -5.9, "upper_mark_eV": -1.6}}, "states_at_the_fermi_level_per_eV_per_atom": 0.08, "mean_states_per_eV_per_atom_in_ranges_from_the_fermi_level": {"−1.5 to 0 eV": 0.19, "−0.3 to 0 eV": 0.063, "0 to 0.3 eV": 0.11, "0 to 1.5 eV": 0.1}, "shares_at_the_fermi_level_percent": {"Mn 3d": 56, "O 2p": 34, "Ca 3d": 1, "the rest": 8}, "states_at_the_fermi_level_per_eV_per_atom_of_its_element": {"Sr 4d": 0.005, "Ca 3d": 0.004, "Mn 3d": 0.25, "Ti 3d": 0.015, "O 2p": 0.046}}, "ground_state": {"method": "r²SCAN+U", "program": "our DFT code", "energy_above_hull_meV_per_atom": 46, "magnetic_order": "ferromagnetic", "kind_of_order_is_decided_in_this_method": false}, "notes_on_the_results": {"notes": ["Within 1.5 eV of the Fermi level the density of states, per eV and atom and averaged over about 0.1 eV, is highest (1.15) at the lower end of that range. Unaveraged, it is under 0.002, as in a gap or a very light band, from about −0.93 to −0.58 eV.", "The remaining notes are on the crystal's structure and ground state.", "The crystal's relaxation began in space group Cm with 39 atoms in the primitive cell, and didn't keep that symmetry.", "The magnetic order is undecided, since the lowest states are too close to rank with confidence.", "The electrons with a U may settle in several states, and this is the lowest that a search found in this cell.", "The ground state's Fermi level lies about 0.6 eV above a gap of about 0.4 eV, with 1 electron between them for every 39 atoms.", "The crystal comes out as a metal with its U, which suits insulators: a U favours moments, and an order of charges or orbitals that would open a gap can be missed."]}, "run_times": {"this_property": ["Our DFT code, r²SCAN+U single point with density of states, 2 runs (39 atoms, 5×5×5 k-mesh, 9×9×9 k-mesh for the density of states, spin-polarised): 42 to 44 min each on 16 vCPUs (Intel Xeon).", "Of these, the runs added for the analysis of the shells (methods run: r²SCAN+U) used 12 vCPU-hours.", "Of these, the runs added for the analysis of the Fermi level (methods run: r²SCAN+U) used 11 vCPU-hours.", "A calculation may also rest on runs that weren't added for it."]}}